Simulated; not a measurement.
{"material": "amorphous SiO₂/largely crystalline HfO₂ with an oxide layer of 50% B and 50% Zr", "family": "dipole layers between amorphous silica and largely crystalline hafnia", "design": {"dopant": "B", "codopant": "Zr", "share": 50}, "added_cations_1e14_per_cm2": {"B": 3.63, "Zr": 3.63}, "method": "Learned potentials made this structure. NEP89 quenched the two films, and PET-MAD relaxed them, and then, with every mass set to 25 u, melted the middle of the stack at 5000 K, held it at 3200 K for 4.5 ps, cooled it to 1400 K in 9 ps and then to 100 K, and relaxed it. r²SCAN at 500 eV (PAW, Γ point, dipole correction) then relaxed it for up to 12 steps, towards 0.12 eV/Å. Atoms tagged 0 stayed where the potentials put them, and those tagged 2 moved as one body. The undoped stacks' and crystalline oxides' values were calculated beforehand in the DFT code, with the same PAW files. A threshold shift is the vacuum step of a blank, which is the same stack with a layer of HfO₂, less this stack's.", "check_against_measurements": "This method missed its check: for six elements, differences between mean shifts were 0.32 V off, where 0.25 was allowed and predicting no change gives 0.44. That supports a large change's direction, and not its size. The other quantities are unchecked. No measured shift was compared for B. No measured shift was compared for Zr.", "limits": "There is no silicon channel, gate metal or fixed charge, and the layer was put at the interface by hand. The potentials have no explicit long-range electrostatics. PET-MAD's energies favour large dipoles more than r²SCAN's do, so it probably exaggerates differences between layers. The slab's free faces can set its gap. The melt's height is fixed by an assumed volume for each oxide, which the added thickness mostly repeats.", "note": "This is one small glass. Its step scatters from glass to glass by 0.6 to 1.2 V, depending on the layer, so only the mean of many is a prediction. A state's shares are as the DFT code divides it among the atoms, and another division would give other shares.", "zero_of_the_shifts": "The blank only adds HfO₂ to HfO₂, which should shift nothing, yet its vacuum step lies 0.26 ± 0.05 V from that of the stack with no layer, for an unknown cause. So the zero of these shifts is unsure by about that much, and those from the blank were mostly more negative than the measured ones. This layer's mean shift is negative from the blank and positive from the stack with no layer, so the calculation doesn't show which way it moves a threshold.", "threshold_shift_of_all_cells_V": {"mean": -0.126, "standard_error": 0.064, "cells": 127, "mean_from_the_stack_with_no_layer": 0.138}, "r2SCAN": {"vacuum_step_hafnia_less_silica_eV": -1.906, "slab_gap_eV": 4.124, "highest_filled_state_shares": {"O": 0.95, "Si": 0.02, "Hf": 0.02, "Zr": 0.01, "B": 0.0}, "lowest_empty_state_shares": {"O": 0.32, "Si": 0.0, "Hf": 0.22, "Zr": 0.45, "B": 0.01}, "threshold_shift_V": 0.011, "largest_force_left_eV_per_angstrom": 0.098, "dopants": {"B": {"effective_coordination_number": 2.93, "oxygen_bond_angstrom": 1.372, "share_of_its_oxygens_on_Si": 0.27, "share_of_its_oxygens_on_Hf": 0.64}, "Zr": {"effective_coordination_number": 4.85, "oxygen_bond_angstrom": 2.069, "share_of_its_oxygens_on_Si": 0.35, "share_of_its_oxygens_on_Hf": 0.53}}, "Si_O_Si_bridges": 39, "oxygens_on_one_Si": 18, "O_O_bonds": 0}, "structure_from_the_learned_potentials": {"cell_angstrom": [10.5, 10.5, 29.0], "elements": "O O O O Si Si O Si Si Si Si O O Si O O O O Si O O O Si O O O Si Si O Si Si Si Si O O O O Si O O O Si O Si O O O O Si O O O O O O Si Si O Si O O O O O Si O O O O Si O O Hf O O O O O O O O O O O O O O Hf O Hf O Hf O O Hf O O O O O Hf Hf O Hf O O O O O Hf O Hf Hf Hf O Hf O Hf O Hf O O O O O O Hf Hf Hf O Hf O O O Hf Hf Hf O O O O Hf Hf O O Zr O O O O O O B B O O O O Zr B Zr O O B O Zr", "tags": "1110011010111111010010010010010001010111011110111000001101001110101001011121111211222112221122121211212122222221122212121212111222121121211211121111111111111111111111", "positions_angstrom": [[1.33, 4.637, 11.159], [7.627, 6.629, 12.55], [3.231, 10.26, 13.163], [1.158, 9.436, 7.264], [10.282, 9.322, 8.07], [6.115, 6.031, 12.711], [4.328, 8.922, 15.478], [3.871, 9.848, 6.578], [0.759, 4.623, 12.678], [7.702, 5.45, 6.529], [3.737, 9.226, 9.631], [3.578, 7.602, 9.85], [0.613, 6.857, 10.073], [4.996, 5.324, 16.677], [0.955, 8.636, 12.071], [1.493, 1.255, 12.292], [6.388, 6.367, 6.33], [2.642, 9.808, 10.649], [8.786, 3.986, 8.922], [4.925, 8.612, 6.408], [10.253, 4.562, 9.119], [4.45, 1.598, 8.899], [5.206, 7.167, 7.091], [9.611, 1.599, 10.979], [5.641, 7.363, 8.656], [8.546, 9.056, 5.49], [2.486, 9.163, 12.122], [4.771, 2.083, 7.386], [7.656, 3.997, 5.795], [1.03, 5.312, 9.729], [1.164, 9.407, 5.652], [3.706, 4.853, 7.986], [9.131, 0.048, 5.893], [4.682, 5.049, 9.275], [3.899, 6.18, 7.05], [8.052, 3.544, 10.286], [9.299, 10.493, 7.522], [9.254, 5.781, 14.398], [7.042, 1.16, 9.975], [5.936, 4.455, 12.941], [9.624, 7.906, 7.609], [10.423, 1.668, 12.397], [1.845, 1.075, 14.933], [8.037, 2.036, 10.933], [5.141, 9.888, 10.16], [0.422, 7.996, 5.244], [7.66, 5.711, 14.97], [5.498, 6.462, 11.267], [4.861, 6.573, 9.831], [3.931, 3.467, 7.154], [6.352, 2.299, 7.254], [4.395, 0.877, 6.343], [0.125, 0.099, 5.186], [2.744, 9.601, 5.393], [3.551, 8.019, 12.585], [2.577, 1.236, 13.495], [9.46, 7.758, 5.974], [7.014, 9.123, 15.173], [7.792, 2.586, 6.6], [8.871, 6.288, 5.753], [0.054, 3.189, 12.949], [4.931, 1.838, 11.362], [5.337, 6.908, 13.854], [8.246, 1.367, 5.611], [5.419, 1.002, 10.084], [8.867, 2.793, 7.811], [3.617, 2.411, 13.659], [2.251, 5.004, 8.685], [7.91, 5.144, 8.135], [0.008, 8.186, 10.81], [3.472, 9.816, 8.166], [10.475, 9.335, 9.657], [5.527, 2.494, 13.068], [0.262, 5.74, 19.321], [1.412, 9.491, 23.811], [8.839, 7.784, 17.596], [3.698, 5.79, 15.839], [3.368, 7.58, 18.094], [9.369, 7.362, 14.891], [6.654, 5.992, 23.814], [0.998, 6.797, 16.96], [2.046, 5.088, 13.537], [1.726, 7.74, 21.994], [9.47, 9.496, 23.761], [9.466, 6.0, 23.768], [8.596, 9.475, 20.108], [5.628, 2.449, 19.507], [5.507, 0.743, 23.382], [4.257, 4.25, 21.801], [8.099, 5.996, 22.292], [5.111, 9.461, 18.93], [9.458, 7.624, 19.54], [4.256, 0.743, 21.796], [6.982, 4.245, 21.998], [7.909, 3.844, 16.061], [6.981, 0.744, 21.998], [8.378, 6.023, 20.201], [4.212, 6.003, 23.759], [0.5, 1.253, 16.837], [1.784, 3.904, 17.725], [5.51, 4.244, 23.386], [9.348, 0.892, 19.708], [6.98, 7.744, 22.0], [4.875, 4.28, 19.821], [1.73, 0.743, 21.994], [9.509, 0.744, 21.808], [9.468, 2.494, 23.763], [6.655, 9.494, 23.814], [1.727, 4.247, 21.988], [2.844, 9.492, 22.278], [4.213, 9.495, 23.751], [4.505, 0.876, 19.671], [7.528, 7.477, 16.122], [0.264, 0.742, 23.389], [9.508, 4.247, 21.809], [5.506, 7.744, 23.386], [3.414, 0.853, 17.955], [0.265, 4.243, 23.389], [9.601, 10.087, 15.874], [0.262, 7.741, 23.392], [3.071, 2.451, 20.083], [1.411, 5.989, 23.812], [0.804, 8.42, 19.382], [1.411, 2.496, 23.805], [1.757, 9.776, 16.55], [8.248, 2.49, 20.239], [9.332, 4.276, 19.606], [2.847, 5.994, 22.28], [8.097, 9.494, 22.29], [4.214, 2.495, 23.75], [2.007, 5.782, 18.273], [6.655, 2.494, 23.81], [8.853, 0.849, 17.781], [5.78, 6.035, 19.885], [8.099, 2.494, 22.288], [1.746, 2.168, 18.528], [2.846, 2.496, 22.276], [8.37, 4.128, 17.909], [5.893, 4.116, 16.112], [9.509, 7.741, 21.808], [3.133, 5.965, 20.137], [4.548, 7.518, 19.741], [0.346, 8.251, 15.946], [4.256, 7.743, 21.798], [4.215, 4.808, 18.04], [3.081, 6.627, 14.171], [1.662, 7.898, 14.575], [9.696, 4.524, 15.299], [7.841, 1.989, 15.344], [9.691, 0.641, 13.391], [10.052, 5.695, 12.983], [0.123, 2.642, 19.524], [1.465, 9.564, 19.621], [9.727, 0.554, 16.83], [7.492, 1.991, 12.464], [2.781, 9.563, 20.12], [0.865, 0.274, 19.356], [5.836, 0.585, 13.895], [5.274, 9.127, 13.71], [7.904, 7.938, 12.172], [7.936, 0.383, 14.272], [9.016, 8.12, 11.404], [7.092, 8.966, 12.577], [1.398, 0.513, 16.04], [5.951, 6.634, 16.994], [3.732, 9.347, 17.251]]}, "structure_after_r2SCAN": {"cell_angstrom": [10.5, 10.5, 29.0], "elements": "O O O O Si Si O Si Si Si Si O O Si O O O O Si O O O Si O O O Si Si O Si Si Si Si O O O O Si O O O Si O Si O O O O Si O O O O O O Si Si O Si O O O O O Si O O O O Si O O Hf O O O O O O O O O O O O O O Hf O Hf O Hf O O Hf O O O O O Hf Hf O Hf O O O O O Hf O Hf Hf Hf O Hf O Hf O Hf O O O O O O Hf Hf Hf O Hf O O O Hf Hf Hf O O O O Hf Hf O O Zr O O O O O O B B O O O O Zr B Zr O O B O Zr", "tags": "1110011010111111010010010010010001010111011110111000001101001110101001011121111211222112221122121211212122222221122212121212111222121121211211121111111111111111111111", "positions_angstrom": [[1.181, 4.554, 11.148], [7.666, 6.581, 12.569], [3.19, 10.172, 13.332], [1.158, 9.436, 7.264], [10.282, 9.322, 8.07], [6.164, 5.972, 12.716], [4.418, 8.943, 15.679], [3.871, 9.848, 6.578], [0.715, 4.507, 12.698], [7.702, 5.45, 6.529], [3.787, 9.234, 9.633], [3.61, 7.613, 9.894], [0.656, 6.837, 10.096], [4.938, 5.165, 16.769], [1.039, 8.596, 12.074], [1.514, 1.221, 12.391], [6.388, 6.367, 6.33], [2.783, 9.834, 10.743], [8.786, 3.986, 8.922], [4.925, 8.612, 6.408], [10.251, 4.592, 9.031], [4.45, 1.598, 8.899], [5.206, 7.167, 7.091], [9.631, 1.504, 11.02], [5.641, 7.363, 8.656], [8.546, 9.056, 5.49], [2.568, 9.118, 12.176], [4.771, 2.083, 7.386], [7.656, 3.997, 5.795], [1.012, 5.288, 9.718], [1.164, 9.407, 5.652], [3.706, 4.853, 7.986], [9.131, 0.048, 5.893], [4.684, 5.052, 9.275], [3.899, 6.18, 7.05], [8.145, 3.536, 10.326], [9.299, 10.493, 7.522], [9.279, 5.605, 14.601], [7.062, 1.206, 9.96], [5.927, 4.4, 12.952], [9.624, 7.906, 7.609], [10.422, 1.564, 12.451], [1.794, 1.111, 15.046], [8.08, 2.018, 10.948], [5.227, 9.875, 10.078], [0.422, 7.996, 5.244], [7.659, 5.524, 15.062], [5.527, 6.42, 11.28], [4.884, 6.57, 9.843], [3.931, 3.467, 7.154], [6.352, 2.299, 7.254], [4.395, 0.877, 6.343], [0.125, 0.099, 5.186], [2.744, 9.601, 5.393], [3.632, 7.977, 12.652], [2.577, 1.178, 13.613], [9.46, 7.758, 5.974], [7.027, 8.993, 15.288], [7.792, 2.586, 6.6], [8.871, 6.288, 5.753], [-0.017, 3.093, 12.996], [4.944, 1.751, 11.392], [5.395, 6.833, 13.888], [8.246, 1.367, 5.611], [5.446, 0.996, 10.063], [8.867, 2.793, 7.811], [3.687, 2.29, 13.761], [2.251, 5.004, 8.685], [7.91, 5.144, 8.135], [0.055, 8.169, 10.825], [3.472, 9.816, 8.166], [10.501, 9.31, 9.664], [5.57, 2.404, 13.082], [0.032, 5.617, 19.476], [1.202, 9.343, 24.024], [8.544, 7.595, 17.868], [3.731, 5.583, 15.779], [3.247, 7.496, 18.248], [9.369, 7.188, 15.097], [6.444, 5.845, 24.027], [0.899, 6.78, 17.102], [2.084, 4.89, 13.469], [1.516, 7.593, 22.207], [9.26, 9.348, 23.974], [9.256, 5.852, 23.982], [8.392, 9.334, 20.329], [5.401, 2.381, 19.726], [5.297, 0.595, 23.596], [4.047, 4.102, 22.014], [7.889, 5.848, 22.505], [4.952, 9.364, 19.178], [9.237, 7.469, 19.739], [4.046, 0.595, 22.009], [6.772, 4.097, 22.211], [7.883, 3.668, 16.192], [6.771, 0.596, 22.211], [8.17, 5.856, 20.412], [4.003, 5.855, 23.972], [0.463, 1.111, 16.982], [1.66, 3.821, 18.014], [5.301, 4.097, 23.599], [9.174, 0.724, 19.9], [6.771, 7.597, 22.214], [4.593, 4.205, 19.977], [1.52, 0.595, 22.207], [9.299, 0.597, 22.021], [9.258, 2.346, 23.976], [6.445, 9.347, 24.027], [1.517, 4.099, 22.202], [2.634, 9.344, 22.491], [4.004, 9.348, 23.964], [4.326, 0.787, 19.897], [7.476, 7.319, 16.242], [0.054, 0.595, 23.602], [9.298, 4.099, 22.022], [5.296, 7.596, 23.6], [3.254, 0.727, 18.177], [0.055, 4.096, 23.603], [9.623, 9.925, 15.979], [0.052, 7.594, 23.605], [2.858, 2.301, 20.306], [1.201, 5.842, 24.025], [0.617, 8.246, 19.578], [1.201, 2.349, 24.018], [1.778, 9.705, 16.53], [8.061, 2.318, 20.432], [9.126, 4.116, 19.806], [2.637, 5.847, 22.494], [7.887, 9.347, 22.503], [4.004, 2.348, 23.963], [1.778, 5.726, 18.483], [6.445, 2.346, 24.023], [8.834, 0.613, 17.934], [5.538, 5.928, 20.1], [7.889, 2.346, 22.502], [1.56, 2.042, 18.722], [2.636, 2.348, 22.489], [8.288, 3.927, 18.062], [5.872, 3.943, 16.28], [9.299, 7.594, 22.021], [2.924, 5.827, 20.306], [4.339, 7.441, 19.951], [0.453, 8.148, 15.892], [4.046, 7.595, 22.011], [4.108, 4.734, 18.131], [3.176, 6.386, 14.097], [1.761, 7.638, 14.599], [9.714, 4.368, 15.525], [7.882, 1.838, 15.419], [9.711, 0.505, 13.433], [10.061, 5.573, 13.178], [-0.062, 2.488, 19.72], [1.284, 9.388, 19.82], [9.711, 0.366, 16.97], [7.516, 1.971, 12.466], [2.596, 9.371, 20.34], [0.703, 0.112, 19.566], [5.909, 0.486, 13.922], [5.291, 9.044, 13.871], [7.981, 7.902, 12.257], [7.972, 0.209, 14.349], [9.09, 8.086, 11.477], [7.216, 8.938, 12.734], [1.375, 0.464, 16.119], [5.871, 6.489, 17.052], [3.672, 9.268, 17.419]]}, "run_times": ["melt and quench of 2 cells with the learned potential PET-MAD, 64 runs (166 atoms): 2,030 to 6,661 s each on 4 vCPUs (AMD EPYC, Intel Xeon).", "r²SCAN relaxation, 127 runs (166 atoms): 93 to 760 s each on 16 vCPUs (AMD EPYC, Intel Xeon).", "HSE06 single point, 4 runs (166 atoms): 392 to 608 s each on 16 vCPUs (AMD EPYC)."]}